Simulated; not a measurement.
{"formula": "GeI2", "space_group": "P-3m1", "property": "spin–orbit splittings at the band edges", "method": {"name": "r²SCAN with spin–orbit coupling", "program": "dft", "known_error": "In our tests on 11 semiconductors with no atom heavier than tellurium, r²SCAN's split-off energies were typically 5% under the measured ones (in Carrier and Wei, arXiv:cond-mat/0403409), while its gaps are usually too narrow, and its spin splittings have had only one test against measurement (Sakano et al., arXiv:1205.3005)."}, "notes": ["The bands, and so the gap, were made self-consistent with spin–orbit coupling, with no atom moved.", "The crystal has an inversion, which with time reversal keeps every level twofold, so no band's spins are split.", "The remaining notes are on the crystal's structure and ground state.", "The gap of a halide in r²SCAN+rVV10 is typically 25 to 35% too narrow, by our tests.", "With spin–orbit coupling a gap in r²SCAN+rVV10 is usually too narrow, so it needn't be nearer the real one than the gap without."], "values": {"r²SCAN_gap_without_the_coupling_eV": 2.22, "r²SCAN_gap_with_the_coupling_eV": 2.08, "valence_top_at": "A", "conduction_bottom_at": "A", "valence_spin_splitting_meV": 0, "valence_spin_splitting_coefficient_α_eV_Å": 0, "conduction_spin_splitting_meV": 0, "conduction_spin_splitting_coefficient_α_eV_Å": 0}, "measured": ["Measured: band gap 2.59 eV (optical measurement)."], "structure": {"cell": {"a": 4.223, "c": 6.895}, "sites": [["Ge", "1a", 0, 0, 0], ["I", "2d", "1/3", "2/3", 0.2534]], "relaxed_in": "r²SCAN+rVV10", "starting_structure": "a calculated one from the Materials Cloud three-dimensional crystals database, as copied in the data set Massive Atomic Diversity"}, "ground_state": {"method": "r²SCAN+rVV10", "program": "dft", "energy_above_hull_meV_per_atom": 0, "magnetic_order": "none"}, "notes_on_the_results": {"notes": ["Without the coupling, neither edge is a threefold level that lies clear of the other bands, so no split-off energy is given."]}, "run_times": {"this_property": ["r²SCAN single point, 2 runs (3 atoms): 5 s (144 k-points) and 5 s (450 k-points) on 4 vCPUs (AMD EPYC).", "r²SCAN single point with band energies, 4 runs (3 atoms, 144 k-points): from 4 s (bands at 70 k-points) to 5 s (bands at 15 k-points) on 4 vCPUs (AMD EPYC), summing to 17 s.", "r²SCAN+SOC single point with band energies (3 atoms, 144 k-points, with a search for the band edges over many further k-points): 5 s on 4 vCPUs (AMD EPYC).", "Together these used 2.1 vCPU-minutes."]}}